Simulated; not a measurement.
{"formula": "Y3HfAl8", "space_group": "P3m1", "property": "Bader charges", "method": {"name": "r²SCAN, with Bader's analysis of the density", "program": "our DFT code", "known_error": "In our tests on over 100 crystals, our DFT code's and VASP's mean charges of an element differed by 0.01 e in the median, and by about 0.3 e at most, in perchlorates, where our DFT code's match a calculation with all the electrons."}, "notes": ["Sites are numbered by element in the order of the structure's list, and are given only where an element's atoms differ by 0.05 e or more.", "A Bader charge is not an oxidation state: in a salt it's usually smaller, and in an alloy it also counts how the atoms share the space.", "Our own script averages the atoms' charges, and gives any maximum of the density on a bond between two like atoms of a non-metal or metalloid to those atoms.", "Electrons between the atoms, as in an electride, count as an atom's unless the density has a maximum there.", "The values leave out spin–orbit coupling."], "structure": {"cell": {"a": 5.441, "c": 9.071}, "sites": [["Y", "1a", 0, 0, 0], ["Y", "1a", 0, 0, 0.3674], ["Y", "1b", "1/3", "2/3", 0.5055], ["Hf", "1b", "1/3", "2/3", 0.8676], ["Al", "1c", "2/3", "1/3", 0.4376], ["Al", "1c", "2/3", "1/3", 0.935], ["Al", "3d", 0.4961, 0.5039, 0.1795], ["Al", "3d", 0.8365, 0.1635, 0.6927]], "relaxed_in": "r²SCAN", "starting_structure": "a calculated one from the Alexandria database"}, "values": {"mean_charges_e": {"Y": 1.38, "Hf": 0.88, "Al": -0.63}, "charges_of_unlike_sites_e": {"Al1": -0.68, "Al2": -0.42, "Al3": -0.66, "Al4": -0.65}, "mean_basin_volumes_Å3": {"Y": 16.6, "Hf": 19.6, "Al": 20.4}}, "ground_state": {"method": "r²SCAN", "program": "our DFT code", "energy_above_hull_meV_per_atom": 38, "magnetic_order": "none"}, "run_times": {"this_property": ["Our DFT code, r²SCAN single point with Bader charges (12 atoms, 450 k-points): 26 s on 4 vCPUs (AMD EPYC)."]}}